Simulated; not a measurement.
{"formula": "Pb9TiO11", "space_group": "P4", "property": "relaxed structure and formation energy", "method": {"name": "r²SCAN+rVV10", "program": "dft", "known_error": "On layered crystals in our tests, it missed measured formation enthalpies by 0.08 eV per atom and volumes by 1.9% on average. Its competing phases and elements may have used any of our builds. Put on one zero, their energies agreed within 0.13 meV per atom in nine of ten, but about one magnetic run in fifty ended in another state."}, "notes": ["A learned potential took the relaxation's first steps, and DFT finished it. No distortion of lower symmetry was looked for, except any that an order of spins or orbitals brings, so the crystal may be unstable against one.", "The values with spin–orbit coupling rest on a further run, with no atom moved. All the others leave it out. In our tests on four compounds of Pb, formation energies lay 0.12 eV per atom below measured enthalpies on average without the coupling, and 0.03 below with it.", "The hull is built from a list of measured and predicted phases of these elements, in the same method. Most of those were relaxed by a learned potential and then loosely by DFT, which in a few left the potential's cell as it was.", "In our tests the cohesive energies of 22 transition metals missed by 0.4 eV per atom on average, and a compound carries its elements' errors in proportion.", "Without spin–orbit coupling, which lowers free atoms of Tl, Pb, Bi and Po, the cohesive energy is too high.", "A label such as Pb1 counts that element's sites, in the structure's order.", "The formation energy is relative to fcc Pb, ω-Ti (lower in r²SCAN+rVV10 than its usual form) and O₂ molecules.", "Our list of phases has no other structure of this formula, so none was compared.", "The relaxed crystal is itself among the listed phases, one from the Materials Project.", "The gap in r²SCAN+rVV10 is typically 20 to 30% too narrow, by our tests.", "With spin–orbit coupling a gap in r²SCAN+rVV10 is usually too narrow, so it needn't be nearer the real one than the gap without."], "caution": "Some of these results are doubtful; see the notes after them.", "values": {"formation_energy_eV_per_atom": -1.524, "energy_above_hull_meV_per_atom": 64, "cohesive_energy_eV_per_atom": 4.58, "band_gap_eV": 1.98, "density_g_per_cm3": 9.11, "volume_Å3_per_atom": 18.12, "magnetic_order": "none", "formation_energy_with_spin_orbit_eV_per_atom": -1.42, "band_gap_with_spin_orbit_eV": 1.86, "dimensions_of_bonding": 2, "is_polar": true, "nearest_neighbours_Å": {"Ti–O": 1.74, "Pb–O": 2.29}, "neighbours": {"Pb1 and Pb2": "4 O at 2.29 to 2.36 Å [PbO₄, all to one side, with angles of 75 to 122°]", "Pb3": "5 O (4 at 2.32 to 2.40 and 1 at 2.93 Å)", "Ti": "5 O (1 at 1.74 and 4 at 1.97 Å) [TiO₅ square pyramid]", "O1": "1 Ti at 1.74 Å and 4 Pb at 2.93 Å", "O2 and O3": "4 Pb at 2.29 to 2.36 Å", "O4": "1 Ti at 1.97 Å and 3 Pb (1 at 2.30, 1 at 2.39 and 1 at 2.40 Å)"}, "shortest_distances_of_other_pairs_Å": {"Pb–Ti": 3.09, "Pb–Pb": 3.66}, "lowest_mixture_of_other_formulas": [{"formula": "PbO", "space_group": "P4/nmm", "share_of_atoms": 0.762, "formation_energy_eV_per_atom": -1.271, "structure_is_from": "the Materials Project"}, {"formula": "PbTiO3", "space_group": "P4mm", "share_of_atoms": 0.238, "formation_energy_eV_per_atom": -2.602, "structure_is_from": "the Materials Project"}], "energy_above_that_mixture_meV_per_atom": 64}, "structure": {"cell": {"a": 8.959, "c": 4.741}, "sites": [["Pb", "1a", 0, 0, 0], ["Pb", "4d", 0.1017, 0.3027, 0.5137], ["Pb", "4d", 0.1969, 0.6032, 0.0178], ["Ti", "1b", 0.5, 0.5, 0.7783], ["O", "1b", 0.5, 0.5, 0.1445], ["O", "2c", 0, 0.5, 0.7655], ["O", "4d", 0.1035, 0.8015, 0.756], ["O", "4d", 0.3024, 0.4041, 0.7497]], "relaxed_in": "r²SCAN+rVV10", "before_relaxation": {"source": "a calculated one from the Alexandria database", "space_group": "P4", "cell": {"a": 9.051, "c": 5.486}, "sites": [["Pb", "1a", 0, 0, 0], ["Pb", "4d", 0.1086, 0.3054, 0.5782], ["Pb", "4d", 0.1893, 0.6067, 0.03], ["Ti", "1b", 0.5, 0.5, 0.8538], ["O", "1b", 0.5, 0.5, 0.1676], ["O", "2c", 0, 0.5, 0.7986], ["O", "4d", 0.1, 0.7998, 0.7854], ["O", "4d", 0.3029, 0.4034, 0.8113]]}}, "notes_on_the_results": {"notes": ["Through its 4 O, Pb1 shares edges with 4 Pb, and corners with 4 Pb (Pb–O–Pb 118°). Through its 4 O, Pb2 shares edges with 4 Pb, and corners with 3 Pb (Pb–O–Pb 118 to 121°) and 1 Ti. Through its 5 O, Pb3 shares a face with 1 Ti, edges with 5 Pb, and corners with 3 Pb (Pb–O–Pb 118 to 156°). Through its 5 O, Ti shares faces with 4 Pb, and corners with 4 Pb.", "The strongest bonds, judged by their lengths, form layers, and the shortest contact between those is Ti–O at 3.01 Å.", "No moments survive from a start with parallel spins.", "Whether the band gap is direct is left open, since the calculated cell is nearly 5 copies of a smaller one, whose bands it folds together."]}, "run_times": {"relaxation_and_ground_state": ["The learned potential PET-MAD, first guess at the structure, which DFT may not use (21 atoms): 10 s on 4 vCPUs (Intel Xeon).", "r²SCAN+rVV10 single point, 2 runs (21 atoms, 24 k-points): 8 s and 35 s (spin-polarised) on 4 vCPUs.", "r²SCAN+rVV10 relaxation, 2 runs (21 atoms, 24 k-points): 14 s (2 steps) and 2.8 min (10 steps) on 4 vCPUs (AMD EPYC).", "r²SCAN+rVV10 relaxation (21 atoms, 108 k-points, 2 steps): 3 s on one H100 GPU.", "r²SCAN+rVV10 single point with band energies, 4 runs (21 atoms, 24 k-points): from 25 s (bands at 13 k-points) to 69 s (bands at 42 k-points) on 4 vCPUs (Intel Xeon), summing to 3.1 min.", "r²SCAN+rVV10+SOC single point with band energies (21 atoms, 24 k-points, bands at 11 k-points): 34 s on 16 vCPUs (Intel Xeon).", "r²SCAN+rVV10+SOC single point with band energies (21 atoms, 24 k-points, with a search for the band edges over many further k-points): 4 s on one H100 GPU.", "Together these used 37 vCPU-minutes and 7 s of an H100."]}}